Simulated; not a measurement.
{"formula": "CaBiO2F", "space_group": "P2_1/m", "property": "refractive index and optical absorption", "method": {"name": "r²SCAN by independent particles, moved to HSE06's gap, without excitons, local fields, phonons or spin–orbit coupling", "program": "dft", "known_error": "In our tests on 54 crystals with direct gaps over 1.2 eV, it missed the refractive index measured below the gap by 3% on average, while Abbe numbers were about a quarter too high, and absorption near the edge was often only half the measured."}, "notes": ["If p, d or f levels of Bi form a band edge, spin–orbit coupling mixes them, which can shrink the spread between polarisations.", "The onsets share the error of HSE06's gap. In our tests on 150 semiconductors to which it gave 1 to 4 eV, HSE06 missed the measured gap by 0.3 eV on average, and was up to about 1 eV too narrow in ionic ones.", "The remaining notes are on the crystal's structure and ground state.", "With spin–orbit coupling a gap in r²SCAN is usually too narrow, so it needn't be nearer the real one than the gap without."], "caution": "Some of these results are doubtful; see the notes after them.", "structure": {"cell": {"a": 6.124, "b": 3.955, "c": 7.905, "beta": 118.42}, "sites": [["Ca", "2e", 0.2131, 0.25, 0.4583], ["Bi", "2e", 0.2148, 0.25, 0.9563], ["O", "2e", 0.9637, 0.25, 0.0864], ["O", "2e", 1.0362, 0.25, 0.6611], ["F", "2e", 0.5271, 0.25, 0.3781]], "relaxed_in": "r²SCAN", "starting_structure": "a calculated one from the Open Quantum Materials Database"}, "values": {"refractive_index_at_long_wavelengths": 1.96, "electronic_permittivity": 3.84, "refractive_index_at_589_nm": 2.03, "refractive_index_at_589_nm_by_polarisation": {"at 56° from c": 1.95, "at 28° from a": 2.06, "along b": 2.07}, "birefringence_at_long_wavelengths": 0.102, "birefringence_at_589_nm": 0.12, "abbe_number": 19, "onset_of_direct_absorption_at_1_per_μm_eV": 4.06, "onset_above_band_gap_eV": 0.55, "onset_of_direct_absorption_at_10_per_μm_eV": 4.13, "direct_absorption_at_589_nm_per_μm": 0, "efficiency_of_an_ideal_solar_cell_0.5_μm_thick_by_direct_absorption_percent": 0.0}, "ground_state": {"method": "r²SCAN", "program": "dft", "energy_above_hull_meV_per_atom": 51, "magnetic_order": "none"}, "notes_on_the_results": {"notes": ["Every transition is moved up by 0.57 eV, which makes the least direct gap 4.06 eV, as in HSE06. The band gap in HSE06 is 3.51 eV, and without phonons nothing is absorbed between the two.", "The transition across r²SCAN's least direct gap, at Γ, is allowed: its Kane energy 2|p|²/m is 1.93 eV, as a mean over polarisations.", "Some polarisation reaches 1 per μm at 4.06 eV, and at 4.14 eV all of them do, a spread of 0.08 eV. The first polarisation lies at 16° from a and the last nearly perpendicular to the ab plane, 84° apart.", "Up to 11 eV, the mean ε₂, smoothed by 0.1 eV, has peaks of 3.3 at 4.6 eV, 4.2 at 7.4 eV and 3.6 at 9.1 eV.", "Spin–orbit coupling, which is left out, narrows the least direct gap by 0.16 eV, and may move the onsets by as much.", "The remaining notes are on the crystal's structure and ground state.", "Without spin–orbit coupling, a wide gap in r²SCAN of an oxide of Bi is typically within about 10% of the measured edge of absorption."]}, "run_times": {"this_property": ["HSE06 single point with band energies (10 atoms, 48 k-points, bands at 7 k-points): 23 s on 16 vCPUs (AMD EPYC).", "r²SCAN single point with independent-particle optics, 2 runs (10 atoms, 96 k-points): 14 s (1 k-point for the optics, 28 empty bands) and 4.1 min (45 empty bands, k·p interpolation between the k-points) on 4 vCPUs (AMD EPYC).", "Together these used 23 vCPU-minutes."]}}